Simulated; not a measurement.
{"formula": "U4Tc7Ge6", "space_group": "Im-3m", "property": "electron–phonon coupling and superconductivity", "method": {"name": "An attempt at harmonic phonons and their coupling to the electrons by linear response in r²SCAN, without spin–orbit coupling, and then at the isotropic Eliashberg equations, with an assumed μ* of 0.13, the conventional value (arXiv:cond-mat/9604124), which we take at the phonons' root mean square energy", "program": "dft", "known_error": "In our tests on 39 superconductors it gave 0.3 to 5.5 times the measured transition temperature, and typically 1.3 times, on 20 its λ was typically 1.5 times the value inferred from experiment, and a few metals that hardly superconduct, or don't, got transitions of up to 12 K, but no crystal in those tests has f electrons among its bands. None of those had U or a heavier element."}, "notes": ["The remaining notes are on the crystal's structure and ground state.", "A partly filled 5f shell has several states in r²SCAN, and a calculation can end in one that is up to 0.1 eV per atom above the lowest, with another gap and another ranking of the magnetic orders. In our tests, r²SCAN's volumes for metals with moments on uranium ran from 4% too small to 7% too large.", "DFT can miss strong correlation in the 5f bands of uranium, so the real states at the Fermi level may be quite different.", "r²SCAN can give a metal moments that are too large, or that the real one lacks, and can choose the wrong order."], "caution": "Some of these results are doubtful; see the notes after them.", "values": {"electron_phonon_coupling_lambda": null, "superconducting_temperature_K": null}, "structure": {"cell": {"a": 8.32}, "sites": [["U", "8c", 0.25, 0.25, 0.25], ["Tc", "2a", 0, 0, 0], ["Tc", "12d", 0.25, 0, 0.5], ["Ge", "12e", 0.3097, 0, 0]], "relaxed_in": "r²SCAN", "starting_structure": "a calculated one from the Materials Project"}, "ground_state": {"method": "r²SCAN", "program": "dft", "energy_above_hull_meV_per_atom": 0, "magnetic_order": "ferromagnetic"}, "notes_on_the_results": {"notes": ["No value is given. The ground state has moments, which a run in PBEsol didn't keep, and this calculation is of the crystal without them.", "The run for the linear response has 2.7 times as many states at the Fermi level as the ground state's, so its coupling could be that of another state. Relaxed again, its volume is 0.9% smaller. The run's numbers follow all the same. They may be far off.", "The DFT code relaxed the crystal again in r²SCAN, where its volume is 0.9% smaller. Linear response gave its harmonic phonons and their coupling to the electrons, on a mesh that stands for a supercell 14 Å wide. The electrons' smearing of 0.4 eV, with which the phonons were calculated, can hide a weak charge-density wave. For the sums over the Fermi surface, the phonons and their coupling were interpolated onto a much denser mesh.", "Coupling: λ = 0.27, with 1.33 states per eV per atom at r²SCAN's Fermi level. The density of states is averaged over much less than 0.1 eV, and a mean over that range differs from it. The phonons that couple have a logarithmic mean of 16.8 meV and a root mean square of 19.6 meV, so λ⟨ω²⟩ = 103 meV². That product goes inversely as the mass of the atoms that move, so it weighs light atoms most, and compares the strength of scattering only between crystals of like masses. The highest phonon is 36.9 meV.", "Phonons under 17.6 meV give half of λ. By wavevector, the 47% of the zone that couples most strongly gives half. The three lowest of the 51 branches give 8%. By the atoms that move, U gives 0.09, Tc gives 0.10 and Ge gives 0.08.", "Transition: the isotropic Eliashberg equations give none down to 0.1 K with an assumed repulsion of μ* = 0.13, or even 0.10.", "The coupling makes the electrons 1 + λ = 1.27 times as heavy, and with that their heat capacity over the temperature is γ = 67.66 mJ/(mol K²) per formula unit. The bands alone give a plasma energy of E = 1.7 eV and a Fermi speed of v = 0.12 × 10⁶ m/s, in the mean over directions. With no isotropic transition, no gap, penetration depth or coherence length is given.", "With an eighth of the points on the mesh for the Fermi surface, λ comes out within 1%. The full mesh's density of states is within 3% of the converged one. The phonons' own mesh wasn't refined.", "The Fermi level lies on a narrow peak, where the density of states is 49% above its mean over about 0.2 eV either way. The smeared phonons don't feel that peak, and scattering would wash it out, so λ may be too high. r²SCAN treats the f electrons of U as ordinary band electrons, which is wrong where they are nearly localised. Their repulsion, which is left out, makes them heavier, and can break pairs or bind them without phonons, so the real heat capacity and transition may be quite different. Spin–orbit coupling is left out, which may matter with U.", "The remaining notes are on the crystal's structure and ground state.", "The ground state's moments on uranium are the spins alone, without the orbital moments that spin–orbit coupling brings. The real moments on uranium, and their order, may be quite different, and in many such metals they vanish.", "Spin–orbit coupling takes the ground state's density of states at the Fermi level from 0.50 to 0.66 per eV per atom. So large a change may come from a sharp peak, and is then unreliable.", "Spin–orbit coupling takes the ground state's largest spin moment from 1.17 to 0.79 μB."]}, "run_times": {"this_property": ["r²SCAN single point, 2 runs (17 atoms): 9 s (32 k-points) and 23 s (7×7×7 k-mesh) on 4 vCPUs (AMD EPYC).", "r²SCAN relaxation (17 atoms, 5×5×5 k-mesh, 5 steps): 32 s on 16 vCPUs (AMD EPYC).", "r²SCAN DFPT electron–phonon coupling with its ground state, Boltzmann resistivity and Eliashberg equations (17 atoms, 4×4×4 k-mesh, 2×2×2 q-mesh, 12×12×12 fine k- and q-mesh): 33 min on 60 vCPUs (Intel Xeon).", "Together these used 33 vCPU-hours."]}}